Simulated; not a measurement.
{"formula": "RuIrS4", "space_group": "P2_1/c", "property": "plasma frequency and Fermi velocity", "method": {"name": "r²SCAN", "program": "The DFT code and BoltzTraP2 26.3.1", "known_error": "In our tests on 28 metals, its plasma frequencies missed the measured ones by 13% in the median and were mostly too high, most of all in the magnets Fe and FeSn, at 1.7 and 2.6 times the measured."}, "notes": ["BoltzTraP2 interpolated the bands from 320 irreducible k-points. The sums over the Fermi surface are at 300 K, without spin–orbit coupling. The plasma frequency is Drude's, unscreened. All electrons are taken to have one mean free path λ, which isn't calculated. Correlations that make electrons heavier are left out.", "These are the figures of the magnetic order that is given, and can change much with that order."], "caution": "The crystal's structure or ground state is in some doubt; see the notes after the results.", "structure": {"cell": {"a": 5.667, "b": 5.665, "c": 5.673, "beta": 90.51}, "sites": [["Ru", "2a", 0, 0, 0], ["Ir", "2d", 0.5, 0, 0.5], ["S", "4e", 0.1177, 0.1204, 0.6203], ["S", "4e", 0.3706, 0.6266, 0.6274]], "relaxed_in": "r²SCAN", "starting_structure": "a calculated one from the Alexandria database"}, "values": {"plasma_frequency_eV": 2.35, "rms_fermi_velocity_1e5_m_per_s": 2.85, "resistivity_times_mean_free_path_1e-16_ohm_m2": 28.2, "lowest_plasma_frequency_eV": 2.14, "highest_plasma_frequency_eV": 2.65, "resistivity_times_mean_free_path_along_best_axis_1e-16_ohm_m2": 22.2, "resistivity_times_mean_free_path_along_worst_axis_1e-16_ohm_m2": 34.8, "spin_polarisation_of_current_percent": 9}, "ground_state": {"method": "r²SCAN", "program": "dft", "energy_above_hull_meV_per_atom": 71, "magnetic_order": "ferromagnetic", "kind_of_order_is_decided_in_this_method": false}, "notes_on_the_results": {"notes": ["The plasma frequency is 2.65 eV at 9° from a, 2.23 at 9° from the normal to the ab plane and 2.14 along b, with a root mean square of 2.35.", "The resistivity times λ is 22.2 × 10⁻¹⁶ Ω m² at 16° from a, 30.8 at 16° from the normal to the ab plane and 34.8 along b, with a harmonic mean of 28.2.", "The mean plasma frequency is 1.73 eV for the majority spin and 1.59 eV for the minority spin, which add in squares. In these sums the two spins have 0.25 and 0.14 states per eV and atom, with root-mean-square velocities of 2.64 and 3.19 × 10⁵ m/s. With one relaxation time, the current's spin polarisation is 9%, in favour of the majority spin.", "The remaining notes are on the crystal's structure and ground state.", "The magnetic order is undecided, since no order with opposed spins was tried. DFT often gives a metal weak moments that the real one lacks, so this one's may not be real."]}, "run_times": {"this_property": ["r²SCAN single point with band energies, 3 runs (12 atoms, 490 k-points, spin-polarised): from 26 s (bands at 116 k-points) to 35 s (bands at 320 k-points) on 16 vCPUs, summing to 90 s.", "BoltzTraP2, band interpolation and Boltzmann transport, 2 runs (12 atoms, 9 bands): 4 s (116 irreducible k-points) and 4 s (320 irreducible k-points) on 4 vCPUs (AMD EPYC).", "Together these used 25 vCPU-minutes."]}}